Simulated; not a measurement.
{"formula": "KBaB5O9", "space_group": "P2_1/c", "property": "phonon spectrum", "method": {"name": "harmonic phonons by finite displacements in r²SCAN", "program": "The DFT code for the forces and phonopy 4.13 for the interpolation, with our own scripts for the force constants and sums", "known_error": "In our tests of r²SCAN on insulators without moments, the highest optical frequency at Γ, without any longitudinal shift, was typically 1.3% from the measured one (91 crystals) and the entropy at 298 K 1.2% (62), with nine in ten within about 6 and 4%, but one soft polar mode was 30% too low."}, "notes": ["The force constants are from frozen waves at 8 distinct wavevectors, on a superlattice that is at least 13 Å across.", "The LO–TO splitting is from Born charges and ε∞ found by perturbation theory with r²SCAN.", "The optical frequencies at Γ are without the shift of the longitudinal modes.", "The sums over the modes are given whether or not the crystal survives to each temperature, and leave out anharmonicity and thermal expansion.", "An instability between the calculated wavevectors could be missed, as could a weak one to a uniform strain.", "The Debye temperature is that of a Debye spectrum with the same mean frequency, and can lie far from the usual one, which rests on the sound waves.", "The dispersion's lines are in the reciprocal axes of the conventional cell, and run from Γ up to the wave that doubles the primitive cell. A point with * is interpolated, which is least sure for the lowest branches, and can make a real mode imaginary. At ζ = 0 the longitudinal modes have their shift for that direction. Only the lowest and the highest modes are listed, and … stands for the rest.", "Wavevectors q are in the reciprocal axes of the conventional cell.", "The remaining notes are on the crystal's structure and ground state.", "The gap in r²SCAN is typically 20 to 30% too narrow, by our tests."], "structure": {"cell": {"a": 6.73, "b": 8.36, "c": 14.311, "beta": 92.75}, "sites": [["K", "4e", 0.0136, 0.1425, 0.4024], ["Ba", "4e", 0.4272, 0.5322, 0.7267], ["B", "4e", 0.0388, 0.2085, 0.6796], ["B", "4e", 0.104, 0.5191, 0.3085], ["B", "4e", 0.2956, 0.7276, 0.3977], ["B", "4e", 0.3417, 0.1919, 0.571], ["B", "4e", 0.433, 0.691, 0.0578], ["O", "4e", 0.0576, 0.1178, 0.2064], ["O", "4e", 0.1266, 0.1218, 0.7618], ["O", "4e", 0.1516, 0.1733, 0.5959], ["O", "4e", 0.1666, 0.6665, 0.8413], ["O", "4e", 0.2547, 0.5594, 0.3718], ["O", "4e", 0.2847, 0.7499, 0.4975], ["O", "4e", 0.3801, 0.1586, 0.4792], ["O", "4e", 0.4065, 0.6711, 0.1487], ["O", "4e", 0.4924, 0.2432, 0.6315]], "relaxed_in": "r²SCAN", "starting_structure": "a calculated one from the Materials Project"}, "values": {"has_imaginary_modes": false, "highest_frequency_cm-1": 1493, "optical_frequencies_at_gamma_cm-1": [38, 56, 58, 63, 75, 77, 84, 85, 89, 91, 93, 100, 104, 105, 107, 108, 108, 111, 116, 116, 120, 124, 127, 134, 135, 135, 138, 142, 142, 148, 149, 155, 156, 156, 156, 165, 165, 175, 176, 177, 178, 185, 194, 195, 196, 201, 204, 207, 208, 220, 226, 228, 229, 235, 235, 261, 267, 288, 288, 288, 291, 327, 328, 331, 332, 351, 353, 359, 359, 375, 375, 388, 395, 408, 409, 421, 428, 430, 433, 452, 452, 462, 463, 493, 494, 495, 500, 506, 506, 553, 553, 557, 557, 561, 563, 571, 571, 603, 603, 627, 627, 632, 634, 657, 658, 676, 676, 687, 689, 696, 698, 699, 700, 711, 712, 719, 721, 730, 732, 732, 734, 740, 743, 757, 758, 765, 767, 789, 791, 823, 827, 847, 850, 867, 868, 870, 879, 885, 885, 885, 891, 900, 901, 914, 915, 956, 956, 961, 961, 1007, 1008, 1011, 1027, 1071, 1071, 1072, 1073, 1099, 1099, 1110, 1115, 1120, 1130, 1133, 1134, 1226, 1227, 1236, 1241, 1307, 1318, 1320, 1324, 1330, 1339, 1350, 1356, 1362, 1371, 1374, 1376, 1409, 1423, 1431, 1440, 1450, 1462, 1467, 1490], "highest_longitudinal_frequency_at_gamma_cm-1": 1493, "frequencies_at_zone_boundary_cm-1": {"q = (0, 0, 1/2)": [19, 19, 39, 39, 52, 52, 63, 63, 79, 79, 85, 85, 98, 98, 102, 102, 107, 107, 108, 108, 112, 112, 116, 116, 129, 129, 132, 132, 139, 139, 142, 142, 150, 150, 157, 157, 158, 158, 167, 167, 176, 176, 179, 179, 190, 190, 193, 193, 205, 205, 213, 213, 221, 221, 233, 233, 243, 243, 254, 254, 290, 290, 291, 291, 327, 327, 332, 332, 352, 352, 359, 359, 376, 376, 389, 389, 410, 410, 424, 424, 433, 433, 452, 452, 463, 463, 493, 493, 499, 499, 506, 506, 553, 553, 557, 557, 562, 562, 571, 571, 603, 603, 627, 627, 633, 633, 658, 658, 676, 676, 688, 688, 697, 697, 700, 700, 712, 712, 720, 720, 731, 731, 733, 733, 742, 742, 758, 758, 766, 766, 791, 791, 826, 826, 848, 848, 868, 868, 879, 879, 885, 885, 891, 891, 900, 900, 915, 915, 956, 956, 961, 961, 1008, 1008, 1035, 1035, 1071, 1071, 1073, 1073, 1105, 1105, 1116, 1116, 1124, 1124, 1136, 1136, 1227, 1227, 1239, 1239, 1319, 1319, 1328, 1328, 1338, 1338, 1355, 1355, 1373, 1373, 1379, 1379, 1423, 1423, 1442, 1442, 1464, 1464, 1490, 1490], "q = (0, 1/2, 0)": [41, 41, 51, 51, 62, 62, 67, 67, 79, 79, 84, 84, 92, 92, 99, 99, 108, 108, 111, 111, 116, 116, 121, 121, 127, 127, 134, 134, 140, 140, 142, 142, 145, 145, 150, 150, 158, 158, 162, 162, 179, 179, 183, 183, 190, 190, 192, 192, 208, 208, 216, 216, 227, 227, 237, 237, 248, 248, 252, 252, 282, 282, 286, 286, 327, 327, 329, 329, 356, 356, 358, 358, 384, 384, 389, 389, 413, 413, 418, 418, 432, 432, 433, 433, 485, 485, 486, 486, 498, 498, 502, 502, 555, 555, 556, 556, 569, 569, 570, 570, 618, 618, 619, 619, 640, 640, 640, 640, 678, 678, 688, 688, 690, 690, 698, 698, 716, 716, 728, 728, 729, 729, 735, 735, 748, 748, 752, 752, 769, 769, 772, 772, 843, 843, 848, 848, 873, 873, 874, 874, 888, 888, 890, 890, 913, 913, 922, 922, 964, 964, 976, 976, 1001, 1001, 1014, 1014, 1071, 1071, 1073, 1073, 1100, 1100, 1113, 1113, 1126, 1126, 1139, 1139, 1228, 1228, 1237, 1237, 1314, 1314, 1321, 1321, 1342, 1342, 1359, 1359, 1369, 1369, 1379, 1379, 1416, 1416, 1436, 1436, 1458, 1458, 1464, 1464], "q = (0, 1/2, 1/2)": [42, 42, 55, 55, 58, 58, 59, 59, 84, 84, 89, 89, 92, 92, 100, 100, 103, 103, 112, 112, 116, 116, 124, 124, 126, 126, 129, 129, 136, 136, 142, 142, 148, 148, 152, 152, 157, 157, 162, 162, 179, 179, 181, 181, 196, 196, 196, 196, 206, 206, 210, 210, 230, 230, 235, 235, 248, 248, 252, 252, 281, 281, 287, 287, 327, 327, 329, 329, 357, 357, 358, 358, 385, 385, 388, 388, 414, 414, 417, 417, 432, 432, 433, 433, 485, 485, 486, 486, 498, 498, 501, 501, 555, 555, 556, 556, 569, 569, 570, 570, 618, 618, 619, 619, 640, 640, 640, 640, 678, 678, 689, 689, 689, 689, 698, 698, 716, 716, 728, 728, 730, 730, 735, 735, 748, 748, 750, 750, 771, 771, 772, 772, 843, 843, 849, 849, 871, 871, 875, 875, 888, 888, 890, 890, 915, 915, 919, 919, 968, 968, 970, 970, 1001, 1001, 1011, 1011, 1071, 1071, 1073, 1073, 1105, 1105, 1112, 1112, 1127, 1127, 1138, 1138, 1229, 1229, 1237, 1237, 1316, 1316, 1320, 1320, 1341, 1341, 1358, 1358, 1374, 1374, 1376, 1376, 1425, 1425, 1430, 1430, 1459, 1459, 1461, 1461], "q = (1/2, 0, 0)": [48, 50, 67, 69, 70, 79, 83, 87, 88, 90, 92, 95, 98, 98, 99, 107, 108, 108, 109, 112, 115, 118, 125, 128, 128, 129, 133, 134, 135, 142, 146, 148, 148, 152, 155, 156, 159, 162, 164, 168, 176, 181, 185, 188, 192, 199, 201, 201, 207, 208, 210, 210, 227, 234, 251, 251, 258, 263, 280, 281, 300, 303, 306, 310, 314, 316, 334, 334, 343, 344, 362, 364, 373, 375, 376, 376, 387, 388, 410, 412, 433, 433, 442, 444, 450, 450, 473, 475, 493, 493, 494, 496, 539, 540, 542, 543, 574, 575, 607, 611, 622, 622, 635, 637, 658, 660, 660, 660, 665, 667, 678, 679, 682, 686, 687, 689, 700, 704, 712, 714, 727, 728, 735, 738, 742, 742, 743, 744, 751, 751, 768, 769, 822, 824, 864, 864, 876, 876, 879, 881, 889, 893, 895, 896, 904, 907, 930, 932, 973, 981, 982, 986, 1031, 1032, 1032, 1039, 1044, 1045, 1051, 1068, 1101, 1103, 1114, 1119, 1120, 1122, 1130, 1134, 1234, 1237, 1258, 1262, 1308, 1318, 1320, 1324, 1326, 1328, 1351, 1355, 1371, 1383, 1385, 1401, 1411, 1418, 1421, 1448, 1456, 1472, 1475, 1491], "q = (1/2, 0, 1/2)": [51, 51, 68, 68, 77, 77, 81, 81, 90, 90, 91, 91, 98, 98, 100, 100, 110, 110, 113, 113, 118, 118, 124, 124, 129, 129, 133, 133, 138, 138, 146, 146, 148, 148, 158, 158, 164, 164, 165, 165, 179, 179, 186, 186, 198, 198, 200, 200, 209, 209, 211, 211, 218, 218, 257, 257, 261, 261, 280, 280, 303, 303, 306, 306, 315, 315, 334, 334, 344, 344, 364, 364, 372, 372, 377, 377, 388, 388, 411, 411, 433, 433, 443, 443, 450, 450, 475, 475, 492, 492, 495, 495, 539, 539, 542, 542, 574, 574, 609, 609, 622, 622, 636, 636, 659, 659, 660, 660, 666, 666, 679, 679, 684, 684, 688, 688, 702, 702, 713, 713, 727, 727, 736, 736, 742, 742, 744, 744, 751, 751, 768, 768, 823, 823, 864, 864, 876, 876, 880, 880, 892, 892, 895, 895, 906, 906, 931, 931, 976, 976, 986, 986, 1031, 1031, 1036, 1036, 1045, 1045, 1057, 1057, 1102, 1102, 1118, 1118, 1120, 1120, 1133, 1133, 1236, 1236, 1261, 1261, 1310, 1310, 1324, 1324, 1328, 1328, 1351, 1351, 1381, 1381, 1390, 1390, 1405, 1405, 1440, 1440, 1470, 1470, 1480, 1480], "q = (1/2, 1/2, 0)": [61, 61, 73, 73, 75, 75, 82, 82, 90, 90, 94, 94, 95, 95, 101, 101, 106, 106, 116, 116, 119, 119, 121, 121, 127, 127, 133, 133, 143, 143, 144, 144, 150, 150, 152, 152, 159, 159, 168, 168, 181, 181, 186, 186, 200, 200, 208, 208, 210, 210, 220, 220, 231, 231, 235, 235, 273, 273, 274, 274, 298, 298, 302, 302, 320, 320, 321, 321, 361, 361, 364, 364, 374, 374, 377, 377, 396, 396, 397, 397, 431, 431, 432, 432, 464, 464, 465, 465, 492, 492, 495, 495, 540, 540, 540, 540, 600, 600, 601, 601, 624, 624, 626, 626, 651, 651, 652, 652, 678, 678, 684, 684, 687, 687, 697, 697, 699, 699, 703, 703, 717, 717, 735, 735, 741, 741, 743, 743, 752, 752, 753, 753, 859, 859, 861, 861, 878, 878, 879, 879, 891, 891, 892, 892, 919, 919, 922, 922, 981, 981, 988, 988, 1029, 1029, 1037, 1037, 1045, 1045, 1049, 1049, 1106, 1106, 1111, 1111, 1122, 1122, 1132, 1132, 1242, 1242, 1252, 1252, 1310, 1310, 1319, 1319, 1339, 1339, 1351, 1351, 1374, 1374, 1393, 1393, 1415, 1415, 1425, 1425, 1467, 1467, 1476, 1476], "q = (1/2, 1/2, 1/2)": [67, 67, 68, 68, 80, 80, 80, 80, 86, 86, 93, 93, 97, 97, 99, 99, 110, 110, 112, 112, 119, 119, 124, 124, 132, 132, 133, 133, 140, 140, 148, 148, 148, 148, 152, 152, 155, 155, 169, 169, 183, 183, 185, 185, 198, 198, 204, 204, 214, 214, 220, 220, 232, 232, 238, 238, 273, 273, 273, 273, 300, 300, 300, 300, 320, 320, 321, 321, 361, 361, 364, 364, 374, 374, 377, 377, 396, 396, 397, 397, 431, 431, 432, 432, 464, 464, 465, 465, 493, 493, 494, 494, 540, 540, 541, 541, 600, 600, 601, 601, 624, 624, 626, 626, 651, 651, 651, 651, 678, 678, 685, 685, 686, 686, 696, 696, 700, 700, 702, 702, 717, 717, 735, 735, 742, 742, 742, 742, 752, 752, 753, 753, 859, 859, 861, 861, 878, 878, 878, 878, 891, 891, 892, 892, 918, 918, 923, 923, 981, 981, 988, 988, 1029, 1029, 1038, 1038, 1045, 1045, 1048, 1048, 1107, 1107, 1109, 1109, 1125, 1125, 1130, 1130, 1242, 1242, 1251, 1251, 1310, 1310, 1318, 1318, 1339, 1339, 1350, 1350, 1379, 1379, 1386, 1386, 1421, 1421, 1423, 1423, 1471, 1471, 1472, 1472]}, "dispersion_cm-1": {"(ζ, 0, 0)": {"ζ = 0": [0, 0, 0, 38, 56, 58, 63, 75, 77, 84, 85, 89, 91, 93, 101, 104, 105, "…", 1440, 1461, 1462, 1467, 1490], "ζ = 1/4*": [35, 36, 50, 62, 66, 67, 77, 78, 83, 85, 89, 91, 94, 95, 103, "…", 1448, 1455, 1471, 1471, 1489], "ζ = 1/2": [48, 50, 67, 69, 70, 79, 83, 87, 88, 90, 92, 95, 98, 98, 99, "…", 1448, 1456, 1472, 1475, 1491]}, "(0, ζ, 0)": {"ζ = 0": [0, 0, 0, 38, 56, 58, 64, 76, 77, 85, 85, 89, 91, 93, 100, 104, 105, "…", 1440, 1450, 1462, 1467, 1493], "ζ = 1/4*": [21, 29, 43, 52, 58, 61, 61, 68, 73, 76, 88, 91, 92, 96, 103, "…", 1437, 1453, 1460, 1464, 1480], "ζ = 1/2": [41, 41, 51, 51, 62, 62, 67, 67, 79, 79, 84, 84, 92, 92, 99, 99, 108, 108, 111, 111, 116, 116, 121, 121, 127, 127, 134, 134, 140, 140, "…", 1379, 1379, 1416, 1416, 1436, 1436, 1458, 1458, 1464, 1464]}, "(0, 0, ζ)": {"ζ = 0": [0, 0, 0, 38, 56, 58, 63, 75, 77, 84, 85, 90, 91, 93, 101, 104, 105, "…", 1445, 1462, 1467, 1489, 1490], "ζ = 1/4*": [11, 15, 21, 42, 52, 56, 60, 73, 78, 79, 86, 87, 94, 96, 102, "…", 1444, 1463, 1466, 1489, 1490], "ζ = 1/2": [19, 19, 39, 39, 52, 52, 63, 63, 79, 79, 85, 85, 98, 98, 102, 102, 107, 107, 108, 108, 112, 112, 116, 116, 129, 129, 132, 132, 139, 139, "…", 1379, 1379, 1423, 1423, 1442, 1442, 1464, 1464, 1490, 1490]}}, "density_of_states": {"bin_width_cm-1": 100, "percent_of_modes": [8, 17, 9, 7, 8, 4, 8, 8, 6, 4, 4, 4, 2, 6, 4]}, "mean_frequency_cm-1": 606, "mean_frequency_by_element_cm-1": {"K": 133, "Ba": 103, "B": 892, "O": 556}, "debye_temperature_of_the_mean_frequency_K": 1163, "widest_gap_cm-1": 87, "branch_groups": [{"branches": 68, "range_cm-1": [0, 334], "kinetic_energy_percent": {"O": 55, "Ba": 18, "K": 18, "B": 10}}, {"branches": 4, "range_cm-1": [343, 365], "kinetic_energy_percent": {"O": 90}}, {"branches": 20, "range_cm-1": [372, 506], "kinetic_energy_percent": {"O": 88, "B": 11}}, {"branches": 40, "range_cm-1": [537, 792], "kinetic_energy_percent": {"O": 60, "B": 40}}, {"branches": 16, "range_cm-1": [820, 935], "kinetic_energy_percent": {"B": 52, "O": 48}}, {"branches": 20, "range_cm-1": [956, 1139], "kinetic_energy_percent": {"O": 54, "B": 46}}, {"branches": 4, "range_cm-1": [1226, 1262], "kinetic_energy_percent": {"B": 62, "O": 38}}, {"branches": 20, "range_cm-1": [1307, 1493], "kinetic_energy_percent": {"B": 72, "O": 28}}], "zero_point_energy_meV_per_atom": 112.8, "vibrational_free_energy_meV_per_atom": {"50 K": 113, "100 K": 111, "200 K": 104, "298 K": 91, "600 K": 25, "1000 K": -110}, "vibrational_entropy_J_per_K_mol_atoms": {"50 K": 1.3, "100 K": 4.2, "200 K": 9.8, "298 K": 14.7, "600 K": 26.7, "1000 K": 37.8}, "isochoric_heat_capacity_J_per_K_mol_atoms": {"50 K": 2.7, "100 K": 6.0, "200 K": 10.5, "298 K": 14.0, "600 K": 20.1, "1000 K": 22.9}, "isochoric_specific_heat_at_298_K_J_per_g_K": 0.598, "mean_on_site_force_constant_N_per_m": {"K": 46, "Ba": 112, "B": 602, "O": 415}, "rms_displacement_along_one_axis_at_298_K_Å": {"K": 0.124, "Ba": 0.097, "B": 0.09, "O": 0.104}, "rms_displacement_along_one_axis_at_0_K_Å": {"K": 0.06, "Ba": 0.038, "B": 0.053, "O": 0.059}, "rms_displacement_by_axis_at_298_K_Å": {"K": {"a": 0.107, "b": 0.144, "c": 0.117}, "Ba": {"a": 0.088, "b": 0.098, "c": 0.104}, "B": {"a": 0.079, "b": 0.097, "c": 0.092}, "O": {"a": 0.09, "b": 0.119, "c": 0.103}}}, "ground_state": {"method": "r²SCAN", "program": "dft", "energy_above_hull_meV_per_atom": 0, "magnetic_order": "none"}, "notes_on_the_results": {"notes": ["The zone's boundary is listed only where a wave doubles the cell. The softest mode there has 43% of its kinetic energy on Ba, 36% on O and 12% on B, and moves the atoms mostly along b. O moves furthest."]}, "run_times": {"this_property": ["r²SCAN single point, 433 runs: from 17 s (64 atoms, 32 k-points) to 3.3 min (128 atoms, 16 k-points) on 16 vCPUs, summing to 8.8 h.", "r²SCAN DFPT permittivity and Born charges with their ground state (64 atoms, 12 k-points, further k-points of its own for the field's response): 58 s on 16 vCPUs (Intel Xeon).", "phonopy, phonon spectrum and thermal properties from given force constants (64 atoms): 25 s on 4 vCPUs (AMD EPYC).", "phonopy, phonon density of states from given force constants (64 atoms): 8 s on 4 vCPUs (AMD EPYC).", "phonopy, phonon dispersion from given force constants (64 atoms): 2 s on 4 vCPUs (AMD EPYC).", "Together these used 141 vCPU-hours."]}}